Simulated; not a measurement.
{"formula": "Sc3Zr2Al", "space_group": "Cmmm", "property": "relaxed structure and formation energy", "method": {"name": "r²SCAN", "program": "dft", "known_error": "On alloys and other crystals with few anions or none in our tests, it missed measured formation enthalpies by 0.05 eV per atom and volumes by 1.5% on average. Its competing phases and elements may have used any of our builds. Put on one zero, their energies agreed within 0.13 meV per atom in nine of ten, but about one magnetic run in fifty ended in another state."}, "notes": ["A learned potential took the relaxation's first steps, and DFT finished it. No distortion of lower symmetry was looked for, except any that an order of spins or orbitals brings, so the crystal may be unstable against one.", "The hull is built from a list of measured and predicted phases of these elements, in the same method. Most of those were relaxed by a learned potential and then loosely by DFT, which in a few left the potential's cell as it was.", "In our tests the cohesive energies of 22 transition metals missed by 0.4 eV per atom on average, and a compound carries its elements' errors in proportion.", "The states at the Fermi level are averaged over about 0.1 eV.", "A label such as Sc1 counts that element's sites, in the structure's order.", "The formation energy is relative to hcp Sc (ferromagnetic in r²SCAN, unlike the real metal; the moments lower that metal by about 40 meV per Sc atom), ω-Zr (lower in r²SCAN than its usual form) and fcc Al.", "Our list of phases has no other structure of this formula, so none was compared."], "caution": "Some of these results are doubtful; see the notes after them.", "structure": {"cell": {"a": 4.392, "b": 13.407, "c": 4.558}, "sites": [["Sc", "2a", 0, 0, 0], ["Sc", "4i", 0, 0.3314, 0], ["Zr", "4j", 0, 0.1641, 0.5], ["Al", "2c", 0.5, 0, 0.5]], "relaxed_in": "r²SCAN", "before_relaxation": {"source": "a calculated one from the Alexandria database", "space_group": "Cmmm", "cell": {"a": 4.373, "b": 13.407, "c": 4.545}, "sites": [["Sc", "2a", 0, 0, 0], ["Sc", "4i", 0, 0.3317, 0], ["Zr", "4j", 0, 0.165, 0.5], ["Al", "2c", 0.5, 0, 0.5]]}}, "values": {"formation_energy_eV_per_atom": -0.151, "energy_above_hull_meV_per_atom": 53, "cohesive_energy_eV_per_atom": 4.66, "band_gap_eV": 0.0, "states_at_fermi_level_per_eV_per_atom": 0.78, "unenhanced_sommerfeld_coefficient_mJ_per_K2_per_mol_of_atoms": 1.83, "density_g_per_cm3": 4.26, "volume_Å3_per_atom": 22.37, "magnetic_order": "ferromagnetic", "kind_of_order_is_decided_in_this_method": true, "net_moment_μB_per_formula_unit": 0.7, "dimensions_of_bonding": 3, "is_polar": false, "nearest_neighbours_Å": {"Sc–Sc": 3.1, "Zr–Al": 3.11}, "neighbours": {"Sc1": "4 Sc at 3.15 Å, 4 Al at 3.16 Å and 4 Zr at 3.17 Å [cuboctahedron]", "Sc2": "4 Sc (2 at 3.10 and 2 at 3.15 Å), 6 Zr (4 at 3.17 and 2 at 3.20 Å) and 2 Al at 3.21 Å [cuboctahedron]", "Zr": "2 Al at 3.11 Å, 8 Sc (6 at 3.17 and 2 at 3.20 Å) and 2 Zr at 3.18 Å [cuboctahedron]", "Al": "4 Zr at 3.11 Å and 8 Sc (4 at 3.16 and 4 at 3.21 Å) [cuboctahedron]"}, "lowest_mixture_of_other_formulas": [{"formula": "Sc3Al", "space_group": "P6_3/mmc", "share_of_atoms": 0.617, "formation_energy_eV_per_atom": -0.295, "structure_is_from": "the Materials Project"}, {"formula": "ScZr8", "space_group": "P6/mmm", "share_of_atoms": 0.333, "formation_energy_eV_per_atom": -0.02, "structure_is_by_analogy": true}, {"formula": "Zr3Al", "space_group": "Pm-3m", "share_of_atoms": 0.049, "formation_energy_eV_per_atom": -0.309, "structure_is_from": "the Materials Project"}], "energy_above_that_mixture_meV_per_atom": 53}, "notes_on_the_results": {"notes": ["DFT often gives a metal weak moments that the real one lacks, so this one's may not be real."]}, "run_times": {"relaxation_and_ground_state": ["The learned potential PET-MAD, first guess at the structure, which DFT may not use (6 atoms): 12 s on 4 vCPUs (AMD EPYC).", "r²SCAN single point, 10 runs (6 atoms): from 8 s (72 k-points, spin-polarised) to 43 s (672 k-points, spin-polarised) on 4 vCPUs (AMD EPYC), summing to 3.6 min.", "r²SCAN single point, 5 runs (spin-polarised): from 16 s (12 atoms, 336 k-points) to 65 s (24 atoms, 168 k-points) on 16 vCPUs (AMD EPYC), summing to 2.8 min.", "r²SCAN relaxation, 3 runs (spin-polarised): from 17 s (6 atoms, 270 k-points, 6 steps) to 99 s (24 atoms, 168 k-points, 4 steps) on 16 vCPUs (AMD EPYC), summing to 2.2 min.", "r²SCAN single point, 3 runs (12 atoms, spin-polarised, light settings): from 18 s (189 k-points) to 63 s (200 k-points) on 16 vCPUs (AMD EPYC), summing to 1.7 min.", "r²SCAN single point with band energies (6 atoms, 672 k-points, bands at 261 k-points, spin-polarised): 18 s on 16 vCPUs (AMD EPYC).", "Together these used 2.1 vCPU-hours."]}}